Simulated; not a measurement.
{"formula": "Sc2Au4Al3", "space_group": "Cmce", "property": "plasma frequency and Fermi velocity", "method": {"name": "r²SCAN", "program": "The DFT code and BoltzTraP2 26.3.1", "known_error": "In our tests on 28 metals, its plasma frequencies missed the measured ones by 13% in the median and were mostly too high, most of all in the magnets Fe and FeSn, at 1.7 and 2.6 times the measured."}, "notes": ["BoltzTraP2 interpolated the bands from 5616 irreducible k-points. The sums over the Fermi surface are at 300 K, without spin–orbit coupling. The plasma frequency is Drude's, unscreened. All electrons are taken to have one mean free path λ, which isn't calculated. Correlations that make electrons heavier are left out."], "structure": {"cell": {"a": 5.641, "b": 15.358, "c": 7.427}, "sites": [["Sc", "8f", 0, 0.1008, 0.3982], ["Au", "8e", 0.25, 0.4378, 0.25], ["Au", "8f", 0, 0.1738, 0.0279], ["Al", "4a", 0, 0, 0], ["Al", "8e", 0.25, 0.2648, 0.25]], "relaxed_in": "r²SCAN", "starting_structure": "a calculated one from the Alexandria database"}, "values": {"plasma_frequency_eV": 3.07, "rms_fermi_velocity_1e5_m_per_s": 4.23, "resistivity_times_mean_free_path_1e-16_ohm_m2": 24.0, "lowest_plasma_frequency_eV": 2.29, "highest_plasma_frequency_eV": 3.97, "resistivity_times_mean_free_path_along_best_axis_1e-16_ohm_m2": 15.6, "resistivity_times_mean_free_path_along_worst_axis_1e-16_ohm_m2": 41.0}, "ground_state": {"method": "r²SCAN", "program": "dft", "energy_above_hull_meV_per_atom": 46, "magnetic_order": "none"}, "notes_on_the_results": {"notes": ["The plasma frequency is 3.97 eV along a, 2.69 along c and 2.29 along b, with a root mean square of 3.07. On their own k-mesh, these sums have 0.36 states per eV and atom at the Fermi level.", "The resistivity times λ is 15.6 × 10⁻¹⁶ Ω m² along a, 27.3 along c and 41.0 along b, with a harmonic mean of 24.0."]}, "run_times": {"this_property": ["r²SCAN single point with band energies, 17 runs (18 atoms, 160 k-points): from 18 s (bands at 50 k-points) to 2.1 min (bands at 936 k-points) on 16 vCPUs, summing to 18 min.", "BoltzTraP2, band interpolation and Boltzmann transport, 5 runs (18 atoms, 10 bands): from 2 s (50 irreducible k-points) to 24 s (1,994 irreducible k-points) on 4 vCPUs (Intel Xeon), summing to 41 s.", "BoltzTraP2, band interpolation and Boltzmann transport (18 atoms, 10 bands, 5,616 irreducible k-points): 98 s on 32 vCPUs (Intel Xeon).", "Together these used 5.7 vCPU-hours."]}}